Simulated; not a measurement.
{"formula": "Mn2RuN", "space_group": "R3m", "property": "altermagnetism and spin splitting", "method": {"name": "r²SCAN", "program": "dft", "known_error": "Its classing of a given order agreed with a second analysis for all 137 antiferromagnets in our tests, so it is as sure as the calculated order and structure."}, "notes": ["The remaining notes are on the crystal's structure and ground state.", "r²SCAN can give a metal moments that are too large, or that the real one lacks, and can choose the wrong order.", "r²SCAN's large moments on Mn made several metals' volumes over 5% too large in our tests."], "caution": "The crystal's structure or ground state is in some doubt; see the notes after the results.", "structure": {"cell": {"a": 2.806, "c": 19.698}, "sites": [["Mn", "3a", 0, 0, 0], ["Mn", "3a", 0, 0, 0.2112], ["Ru", "3a", 0, 0, 0.4401], ["N", "3a", 0, 0, 0.6046]], "relaxed_in": "r²SCAN", "starting_structure": "a calculated one from the Alexandria database"}, "values": {"is_altermagnet": false, "largest_spin_moment_within_a_sphere_μB": 3.07}, "ground_state": {"method": "r²SCAN", "program": "dft", "energy_above_hull_meV_per_atom": 101, "magnetic_order": "antiferromagnetic"}, "notes_on_the_results": {"notes": ["In the calculated order, spins are opposed in 2/3 of the Mn1–Mn1 pairs at 2.81 Å and in 2/3 of the Mn2–Mn2 pairs at 2.81 Å. An element's sites are numbered as they come in the structure. The real crystal's pattern can be another.", "It isn't an altermagnet, since a translation takes one spin's atoms to the other's, which makes the two spins' bands the same at every k-point. None of the orders that were searched is one.", "The remaining notes are on the crystal's structure and ground state.", "In its magnetic order, a distortion strains the crystal by up to 0.5% and shifts atoms by up to 0.05 Å, which is averaged out in the structure that is given."]}}